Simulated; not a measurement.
{"formula": "LaIr5", "space_group": "P6/mmm", "property": "orbital make-up of the electronic states", "method": {"name": "r²SCAN, with Löwdin's projections of the states", "program": "our DFT code", "known_error": "In our tests on 61 crystals, our DFT code and VASP agreed within 0.05 eV on a centre and 1 point on a share nine times in ten, but another choice of orbitals often changes a share by 10 to 60% of itself, and typically moves a centre by 0.1 eV, or by 0.3 for an early metal's d and 0.7 for a metal's p."}, "notes": ["Our DFT code projects the states on free atoms' orbitals, made orthogonal by Löwdin's method, and our own script averages over energy, so counts and shares are approximate.", "A shell's centre is the mean energy of the middle 80% of its filled states, over all its element's atoms, and its marks are the means around their 10% and 90% points. Its count includes its share of the bonds, so a formally empty shell has one too.", "Energies are from the Fermi level, and states are counted down to −12 eV, or −17 for La 5d. A shell may have gaps between its marks, so its centre is a mean and needn't be a level. Weight in a distant band can pull a mark far out, and the centre too.", "Densities of states are of both spins, and are converged to about 5%, except beside narrow peaks and in dips. Those at the Fermi level are averaged over about 0.1 eV, so beside a steep edge they take in its tail.", "The rest of the states lies in shells that aren't named, such as most elements' outer s, or in no orbital, as between the atoms. Most metals' empty p shells aren't projected on, so their neighbours' counts and shares take in part of that weight.", "The d shell of La is wide enough to take in part of the neighbours' states, so its weight in the filled states and at the Fermi level can be too high.", "The f shell of La is empty in the free atom, so its count is mixed in from other states, and its weight in the filled states and at the Fermi level depends much on the projection.", "These states are calculated without spin–orbit coupling, which would split Ir 5d.", "The remaining notes are on the crystal's structure and ground state.", "A real form can lie above another if it is made at high pressure or temperature. DFT can also misrank two forms, as r²SCAN puts rutile above anatase, and hcp Co above bcc."], "caution": "The crystal's structure or ground state is in some doubt; see the notes after the results.", "values": {"filled_shells": {"La 5d": {"electrons_per_atom": 2.2, "centre_eV": -2.96, "lower_mark_eV": -6.0, "upper_mark_eV": -0.6}, "La 4f": {"electrons_per_atom": 0.2, "centre_eV": -1.76, "lower_mark_eV": -4.8, "upper_mark_eV": -0.2}, "Ir 5d": {"electrons_per_atom": 7.9, "centre_eV": -2.98, "lower_mark_eV": -5.6, "upper_mark_eV": -0.5}}, "states_at_the_fermi_level_per_eV_per_atom": 1.24, "mean_states_per_eV_per_atom_in_ranges_from_the_fermi_level": {"−1.5 to 0 eV": 1.36, "−0.3 to 0 eV": 1.53, "0 to 0.3 eV": 0.94, "0 to 1.5 eV": 0.67}, "shares_at_the_fermi_level_percent": {"Ir 5d": 85, "La 5d": 5, "La 4f": 1, "the rest": 9}, "states_at_the_fermi_level_per_eV_per_atom_of_its_element": {"La 5d": 0.36, "La 4f": 0.11, "Ir 5d": 1.27}}, "structure": {"cell": {"a": 5.353, "c": 4.303}, "sites": [["La", "1a", 0, 0, 0], ["Ir", "2c", "1/3", "2/3", 0], ["Ir", "3g", 0.5, 0, 0.5]], "relaxed_in": "r²SCAN", "starting_structure": "a measured one from the Crystallography Open Database"}, "ground_state": {"method": "r²SCAN", "program": "our DFT code", "energy_above_hull_meV_per_atom": 81, "magnetic_order": "none"}, "notes_on_the_results": {"notes": ["Within 1.5 eV of the Fermi level the density of states, per eV and atom and averaged over about 0.1 eV, is highest (1.93) at −0.80 eV. It stays above half of that from −1.08 to +0.13 eV. Within 1.5 eV of the Fermi level it is lowest (0.46) at +0.90 eV.", "The remaining notes are on the crystal's structure and ground state.", "Another structure of this formula, one built by analogy with a form of LaCo₅, in space group Imma, lies 79 meV per atom below the crystal."]}, "run_times": {"this_property": ["Our DFT code, r²SCAN single point with density of states (6 atoms, 8×8×8 k-mesh, 2,940-point k-mesh for the density of states): 15 s on 4 vCPUs (AMD EPYC)."]}}